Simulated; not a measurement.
{"film": "amorphous In–Zn oxide (In:Zn = 1:1)", "defect": "one H in an oxygen vacancy", "method": "Plane-wave PAW DFT in VASP 6.6.1, with the potentials In_d, Ga_d_GW, Zn, O and H, at 450 eV, in a periodic amorphous cell of about 72 metal atoms, made self-consistent at the one k-point (¼, ¼, ¼). Each run begins with a rough one in PBEsol, which in a charged cell gives a BRMIX warning, as it starts from neutral atoms. Every run is a single point at a structure that r²SCAN relaxed in our DFT code, in a cell that a learned potential had quenched. A defect's structure is a minimum from a search about one site. It needn't be the lowest there, nor its charge the stable one. The cell has one defect for about 100 O, and a uniform background cancels any charge. Its O are matched to the perfect film's by the least movement, which also names any vacant site, and a distance from the defect is from the nearest of that site and its H. r²SCAN and LAK are meta-GGAs, and HSE06 is a screened hybrid. A shift is a core electron's binding energy, as XPS sees it, less its element's mean in the perfect cell. An initial-state shift has no hole, and is that of the depth of r²SCAN's 1s level, for the metals too. A shift with the hole comes from the cost in total energy of taking an electron from one atom's O 1s, In 3d, Ga 2p or Zn 2p shell and out of the cell, while the valence electrons relax, without spin, and the atoms and the other core electrons are held. That cost less the 1s level's depth is set against its mean over eight O, or two atoms of that metal, drawn at random from the perfect cell, and the difference is added to the initial-state shift. A defect's cell is aligned with the perfect one on the levels of the half of the atoms that lie furthest from the defect. The atoms described are any hydroxyl's O, the nearest metal to any H on metal and, where electrons are trapped, the nearby metal or pair of metals whose spheres gain most s electrons in r²SCAN. Beside an H, those must also match the metals that hold the electrons in our DFT code. If that leaves no O or no metal, the most changed one is added, which is that within 4 Å whose 1s level the defect moves most, up or down. In, Ga and Zn count as bonded to O within 2.65, 2.35 and 2.5 Å, and to H within 2.45, 2.2 and 2.25, and H to O within 1.3.", "film's_making": "The film is modelled by 7 cubic, periodic and stoichiometric cells of 162 atoms, with no surface and no hydrogen of their own. A learned potential cooled each from a melt, at 10 K/ps from 1,900 to 700 K, at no pressure. 5 more of this film's cells were dropped for beginning to crystallise. r²SCAN relaxed the cells to zero pressure, though a cube keeps a shear stress of about 1 GPa, and aged them: it put a vacancy (neutral, and +2) or a proton at each O, or a hydride beside each metal atom, relaxed, undid that and relaxed again, and kept any form that was over 0.04 eV lower with no O–O or metal–metal bond. A wider search can still find lower ones. A sputtered or ALD film isn't made so, and its structure may differ.", "known_errors": "An initial-state shift can have the wrong sign beside a defect: in our first 450 or so defects, r²SCAN's hole added 0.4 to 1.0 eV at a hydroxyl, and took 0.3 to 1.0 eV from a metal with trapped electrons, 0.2 ± 0.1 from a hydride's metal and 0.1 ± 0.2 from an O beside a vacancy. Beside a charged defect that was alone, with no free carriers, the shifts would be roughly 0.2 eV higher for each positive charge and lower for each negative one, which can be 100% of them, and that isn't added. The few drawn atoms leave the zero of the shifts with a hole unsure by about 0.04 eV, or 8% of a shift of 0.5 eV. In five defects' cells, a cutoff of 600 eV or four k-points moved r²SCAN's shifts by at most 0.01 eV, or 2% of their mean size. Between gases, such shifts were within about 5% of those of PySCF with all electrons, though each metal had only two or three gases. No larger cell was tried, and no second code has repeated a film.", "lab_check": "Against hydroxyls' measured O 1s shifts in eight crystalline hydroxides and oxyhydroxides, r²SCAN's were 14% (0.16 eV) off on average, mostly too small, which passes our bar of 25%. LAK's and HSE06's were 12% off. In amorphous InGaZnO₄, ZnGa₂O₄ and ZnAl₂O₄, seven separations of O 1s from a metal's line, less the same in that metal's own oxide, were 92% (0.23 eV) off in r²SCAN, which misses that bar, though the sources themselves scatter by 0.1 to 0.3 eV. The shifts of metal–metal bonds in GaSe and InSe had the right sign and were 33% too small, but are too few for a test. No shift at a vacancy or a hydride was checked.", "series": "XPS shifts: single H atoms in oxygen vacancies in amorphous In–Zn oxide (In:Zn = 1:1)", "cell": {"name": "cell 5, site 97", "atoms_with_no_defect": "In36 Zn36 O90", "side_Å": 12.79, "film's_density_g/cm³": 6.32}, "charge": "+1", "hydrogen_is": "H on metal", "metals_about_the_vacant_site_in_the_perfect_film": "In2Zn2", "atoms_within_4_Å_of_the_defect_or_described_below,_by_their_numbers_in_this_cell,_xyz_in_Å": "the vacant site: 0.19 -0.09 0.10; H 161: 0.00 0.00 0.00; Zn 47: -0.79 0.04 -1.48; In 11: -0.36 1.49 1.41; Zn 44: 1.59 1.50 -1.33; O 130: 1.46 2.31 0.42; O 127: -1.65 2.18 -0.11; O 134: -2.01 0.21 1.99; O 121: -2.03 -2.08 0.10; O 122: 2.82 -0.42 1.32; O 148: 2.53 -0.13 -1.66; In 18: 1.82 -2.20 1.38; O 133: -0.01 1.64 -2.50; O 81: 1.37 -2.80 -0.65; O 88: -0.31 -1.52 -2.64; O 140: -2.74 -0.04 -1.95; O 84: 1.01 1.18 3.11; In 19: -3.47 -0.30 0.08; In 23: -1.87 -2.05 2.27; In 21: -0.80 -3.25 -1.36; In 0: 2.82 1.63 1.95; O 160: 0.17 -3.19 2.07; In 28: 1.84 -1.98 -2.70; In 29: -0.94 3.35 -1.70", "atoms": [{"line": "O 1s of atom 130", "is": "the most changed O within 4 Å", "neighbours_(and_how_many_O_each_metal_has)": "Zn at 1.93 Å (4 O), In at 2.16 Å (6 O), In at 2.21 Å (5 O), In at 2.23 Å (5 O)", "from_the_defect_Å": 2.73, "in_the_perfect_film": "Zn at 1.93 Å (5 O), In at 2.14 Å (6 O), In at 2.16 Å (5 O), In at 2.31 Å (6 O)", "moved_from_there_Å": 0.09, "initial-state_shift_in_r²SCAN_eV": 0.36, "of_which_the_change_from_the_perfect_film_eV": 0.18, "shift_with_the_hole_eV": {"r²SCAN": 0.38, "LAK": 0.39, "HSE06": 0.39}}, {"line": "Zn 2p of atom 47", "is": "the nearest metal to an H on metal", "neighbours": "O at 2.01, 2.01 and 2.04 Å; H at 1.68 Å; nearest metal Zn at 2.79 Å", "from_the_defect_Å": 1.68, "in_the_perfect_film": "O at 1.96, 1.98, 2.00 and 2.08 Å; nearest metal Zn at 2.71 Å", "moved_from_there_Å": 0.13, "initial-state_shift_in_r²SCAN_eV": 0.5, "of_which_the_change_from_the_perfect_film_eV": 0.48, "shift_with_the_hole_eV": {"r²SCAN": 0.16, "LAK": 0.19, "HSE06": 0.13}}], "other_atoms_within_4_Å": {"columns": "the atom (and its neighbours), its distance from the defect in Å, its initial-state shift in r²SCAN, and the change in that from the perfect film, in eV", "rows": ["In 11 (5 O and 1 H, was 6 O) 2.08 0.22 0.29", "Zn 44 (4 O, was 5 O) 2.55 0.32 0.17", "O 127 (In2Zn) 2.74 -0.38 -0.02", "O 134 (In4) 2.84 0.36 0.05", "O 121 (In4) 2.91 -0.20 -0.02", "O 122 (In3Zn) 2.92 0.23 -0.01", "O 148 (In3Zn) 2.93 0.01 0.03", "In 18 (4 O) 2.97 0.63 0.22", "O 133 (In2Zn2) 2.99 0.26 0.04", "O 81 (In3Zn) 3.05 0.19 -0.15", "O 88 (In3Zn) 3.06 0.09 0.01", "O 140 (In3Zn) 3.37 0.13 -0.02", "O 84 (In4) 3.37 0.02 -0.07", "In 19 (6 O) 3.48 0.44 -0.06", "In 23 (6 O) 3.58 -0.03 -0.01", "In 21 (6 O) 3.61 -0.14 -0.04", "In 0 (6 O) 3.64 -0.06 -0.03", "O 160 (In4) 3.68 0.42 -0.09", "In 28 (6 O) 3.75 0.27 0.04", "In 29 (5 O) 3.88 -0.20 -0.03"]}, "initial-state_shifts_in_r²SCAN_of_the_cell's_89_O": {"mean_change_from_the_perfect_film_of_the_12_within_4_Å_eV": -0.01, "greatest_eV": {"here": 0.49, "at_the_same_sites_in_the_perfect_film": 0.54}, "number_over_+0.8_eV": {"here": 0, "at_the_same_sites_in_the_perfect_film": 0}}, "rough_addition_to_the_shifts_beside_the_defect_if_it_were_alone,_with_no_background_or_free_carriers,_as_a_point_charge_in_the_film's_calculated_static_permittivity_eV": 0.18, "mean_seconds_for_one_hole_on_16_vCPUs,_with_the_last_two_starting_from_r²SCAN's_orbitals": {"the start in PBEsol": 222, "r²SCAN": 450, "LAK": 418, "HSE06": 1936}, "run_times": ["r²SCAN ground state, with core levels and field gradients, in VASP, 2 runs (162 atoms): 686 to 1,143 s each on 16 vCPUs (AMD EPYC, Intel Xeon).", "single points with a core hole in r²SCAN, then LAK, then HSE06, in VASP, 2 runs (162 atoms): 2,409 to 3,644 s each on 16 vCPUs (AMD EPYC).", "LAK ground state, with core levels and field gradients, in VASP (162 atoms): 677 s on 16 vCPUs (AMD EPYC).", "HSE06 ground state, with core levels and field gradients, in VASP (162 atoms): 3,480 s on 16 vCPUs (Intel Xeon)."]}